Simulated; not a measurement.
{"formula": "SrPdPt2Ga4", "space_group": "R-3m", "property": "optical response and colour of a metal", "method": {"name": "r²SCAN", "program": "dft", "known_error": "In our tests on 21 metals, its reflectance near 633 nm missed the measured one by 4 percentage points in the median, but by 19 to 28 in copper, TiN and AuAl₂, and in an earlier test by 38 in VN."}, "notes": ["The spectrum is that of independent particles, without local fields or spin–orbit coupling. The free electrons' damping isn't calculated, but taken as 0.1 eV. The transitions between bands are smeared by 0.1 eV, and their lifetimes, which would smooth peaks and dips, are left out.", "A reflectance is a flat surface's at normal incidence, and the colour is that of its mirror reflection in daylight. They and ε are means over polarisations. The film is free-standing and has that mean ε, and the sunlight is AM1.5G. The sphere is far smaller than the wavelength, and a value for a range is a mean over photon energy. The dip is the lowest clear local minimum from 390 to 750 nm, and its place is only rough.", "The lowest plasmon is taken as the first energy at which ε₁ rises through zero with an ε₂ under 2, or under 5 if that zero is sharp. The strongest peak of energy loss can lie far higher. Over 8 eV ε₁ often grazes zero, so the plasmon can be many eV wide, and another zero could have counted. Its energy hasn't been tested against measurement."], "values": {"unscreened_plasma_energy_of_free_electrons_eV": 5.09, "least_unscreened_plasma_energy_over_polarisations_eV": 2.39, "polarisation_of_plasmon_and_onset": "across c", "lowest_plasmon_eV": 13.65, "interband_onset_eV": null, "reflectance_percent": {"450 nm": 40, "550 nm": 62, "633 nm": 64, "650 nm": 65}, "permittivity_at_633_nm": {"ε1": -6.8, "ε2": 12}, "dip_in_reflectance": {"wavelength_nm": 410, "reflectance_percent": 31}, "interband_ε2": {"0.5 eV": 46, "0.75 eV": 54, "1 eV": 38, "1.25 eV": 24, "1.5 eV": 18, "2 eV": 12, "3 eV": 6.2, "5 eV": 6.3}, "plasmonic_quality_−ε1/ε2_at_633_nm": 0.56, "colour_CIELAB": {"L*": 82, "a*": -4, "b*": 20, "C*": 21}, "sunlight_absorbed_by_an_opaque_piece_percent": 36, "daylight_through_a_10_nm_film_percent": 37, "width_of_hyperbolic_range_eV": 0.0, "absorption_of_a_small_sphere_in_water_um2_per_um3": {"400 to 700 nm": 27, "700 to 1350 nm": 4.3}, "mean_interband_ε2_from_800_to_2500_nm": 37}, "structure": {"cell": {"a": 4.284, "c": 28.109}, "sites": [["Sr", "3a", 0, 0, 0], ["Pd", "3b", 0, 0, 0.5], ["Pt", "6c", 0, 0, 0.2301], ["Ga", "6c", 0, 0, 0.1325], ["Ga", "6c", 0, 0, 0.4058]], "relaxed_in": "r²SCAN", "starting_structure": "a calculated one from the Alexandria database"}, "ground_state": {"method": "r²SCAN", "program": "dft", "energy_above_hull_meV_per_atom": 105, "magnetic_order": "none"}, "notes_on_the_results": {"notes": ["The free electrons' plasma energy is 5.09 eV (6.0 across c and 2.4 along c). The plasmon is given for light polarised across c, where the crystal conducts best. That polarisation's ε₁ first rises through zero at 2.88 eV, but with an ε₂ of 6.2 that is too damped to count as a plasmon. The lowest zero that is sharp, or has little loss, is the plasmon at 13.65 eV.", "Up to 8 eV, the mean ε₂ of the transitions between bands has local peaks of 55 at 0.7 eV, 8.9 at 3.4 eV and 6.5 at 7.5 eV. For light polarised across c, the ε₂ of the transitions between bands is already over 1 at 0.3 eV, the lowest energy that is looked at, so no onset is given. A clear window, in which it stays under 1 just above the plasmon, is looked for only where the plasmon lies under 5 eV.", "At 633 nm, by axis, ε is −13 + 10i across c and 4.9 + 17i along c. Depending on the polarisation, it reflects 73% across c and 47% along c, a contrast of 27 points by the unrounded values.", "Between 0.5 and 5 eV, a small sphere of it in water absorbs with its most prominent peak at 2.63 eV, where its cross-section for each volume is 41 μm² per μm³ and ε is −2.3 + 5.9i for the polarisation that absorbs most. By 5 eV that cross-section has risen further, to 63. The sphere's plasmon needs ε₁ near −3.5 and a small ε₂.", "From 0.37 eV to 2.15 eV, ε₁ is negative for one polarisation and positive for another, and that is the widest of several such stretches. But to count as hyperbolic it has to be larger in size than ε₂ in both, and no such range is 0.05 eV wide. Within that stretch it comes nearest at 0.49 eV, where ε is −85 + 88i across c and 20 + 21i along c."]}, "run_times": {"this_property": ["r²SCAN single point with independent-particle optics (8 atoms, 400 k-points, 123 bands, k·p interpolation between the k-points): 2.2 min on 4 vCPUs (Intel Xeon)."]}}